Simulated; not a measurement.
{"series": "Core levels of the products of the adsorption of the hydrides of Si, P, S and Cl on hydroxylated α-Al₂O₃(1-102), with 4.1 terminal OH and 4.1 bridging OH per nm²", "what_changes": "the element", "about": "These values are gathered from the members' own records, and the series may have further members that aren't given here. A pair of members is compared in the methods that have both. The methods disagree on it if two put it in opposite orders, each by more than any stated margin, and it's otherwise too close to tell if one is within that margin. Signs are counted likewise. A percentage is null where the mean size is within the margin. Agreement between methods doesn't show that they're right.", "quantities": [{"quantity": "shift of the named atom's line from the free molecule's, in eV", "methods_and_checks": ["Plane-wave PAW DFT in VASP 6.6.1, as the difference of total energies with and without a core hole, corrected on a surface for the hole's periodic images. Each functional takes the same structure, which r²SCAN+rVV10 in our DFT code relaxed, mostly from a learned potential's proposal. Each element's binding energies are tied to one measured line, so the functionals' agreement on their size shows little, and it's their changes between members that test them. The runs have a frozen core, and on our test molecules r²SCAN's 2p shifts of Al, Si, P and S were on average 6 to 7% larger than all-electron PySCF's, by up to 0.6 eV, and some metals' were off by as large a share or more. A small shift whose initial- and final-state parts nearly cancel can be off by a larger one. A member with unlike atoms of an element gives the sort that its note names. Unless the quantity names an element, that atom can be of another element from one member to the next, as the one that binds comes first. Outside metals each face has its own zero, its vacuum level, so a change of binding energy between faces includes that of their potentials, and spectra wouldn't show it as it stands. Members can differ in their site and coverage, and their own records have the known errors."], "members": [{"member": "H2S", "note": "2p3/2 of S in SH, bonded to H, and to Al of the surface; counted from free H2S's S bonded to 2 H; its sort is unchecked against measurements", "r²SCAN": -3.52, "HSE06": -3.52, "PBEsol": -3.49}, {"member": "HCl", "note": "2p3/2 of Cl, bonded to Al of the surface; counted from free HCl's Cl bonded to H; its sort is unchecked against measurements", "r²SCAN": -3.93, "HSE06": -3.96, "PBEsol": -3.93}], "agreement": {"margin": 0.1, "all methods": {"on_each_member's_sign": {"agree": 2, "disagree": 0}, "on_each_pair's_order": {"agree": 1, "disagree": 0}}, "HSE06 against r²SCAN": {"on_each_member's_sign": {"agree": 2, "disagree": 0}, "on_each_pair's_order": {"agree": 1, "disagree": 0}, "mean_difference": -0.015, "mean_absolute_difference_as_percent_of_the_mean_size": 0.4, "mean_absolute_difference_in_changes_between_members_as_percent_of_their_mean_size": 7.3}, "PBEsol against r²SCAN": {"on_each_member's_sign": {"agree": 2, "disagree": 0}, "on_each_pair's_order": {"agree": 1, "disagree": 0}, "mean_difference": 0.015, "mean_absolute_difference_as_percent_of_the_mean_size": 0.4, "mean_absolute_difference_in_changes_between_members_as_percent_of_their_mean_size": 7.3}}}, {"quantity": "shift from the substrate's own line, of a surface atom that the species has changed, in eV", "methods_and_checks": ["Plane-wave PAW DFT in VASP 6.6.1, as the difference of total energies with and without a core hole, corrected on a surface for the hole's periodic images. Each functional takes the same structure, which r²SCAN+rVV10 in our DFT code relaxed, mostly from a learned potential's proposal. Each element's binding energies are tied to one measured line, so the functionals' agreement on their size shows little, and it's their changes between members that test them. The runs have a frozen core, and on our test molecules r²SCAN's 2p shifts of Al, Si, P and S were on average 6 to 7% larger than all-electron PySCF's, by up to 0.6 eV, and some metals' were off by as large a share or more. A small shift whose initial- and final-state parts nearly cancel can be off by a larger one. A member with unlike atoms of an element gives the sort that its note names. Unless the quantity names an element, that atom can be of another element from one member to the next, as the one that binds comes first. Outside metals each face has its own zero, its vacuum level, so a change of binding energy between faces includes that of their potentials, and spectra wouldn't show it as it stands. Members can differ in their site and coverage, and their own records have the known errors."], "members": [{"member": "H2S", "note": "2p3/2 of surface Al bonded to 5 O, and to S of the species; its sort is unchecked against measurements", "r²SCAN": 0.21, "HSE06": 0.23, "PBEsol": 0.21}, {"member": "HCl", "note": "2p3/2 of surface Al bonded to 5 O, and to Cl of the species; its sort is unchecked against measurements", "r²SCAN": 0.44, "HSE06": 0.46, "PBEsol": 0.42}], "agreement": {"margin": 0.1, "all methods": {"on_each_member's_sign": {"agree": 2, "disagree": 0}, "on_each_pair's_order": {"agree": 1, "disagree": 0}}, "HSE06 against r²SCAN": {"on_each_member's_sign": {"agree": 2, "disagree": 0}, "on_each_pair's_order": {"agree": 1, "disagree": 0}, "mean_difference": 0.02, "mean_absolute_difference_as_percent_of_the_mean_size": 6.2, "mean_absolute_difference_in_changes_between_members_as_percent_of_their_mean_size": 0.0}, "PBEsol against r²SCAN": {"on_each_member's_sign": {"agree": 2, "disagree": 0}, "on_each_pair's_order": {"agree": 1, "disagree": 0}, "mean_difference": -0.01, "mean_absolute_difference_as_percent_of_the_mean_size": 3.1, "mean_absolute_difference_in_changes_between_members_as_percent_of_their_mean_size": 8.7}}}]}